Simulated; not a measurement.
{"formula": "ScHf4Al", "space_group": "C2/m", "property": "relaxed structure and formation energy", "method": {"name": "r²SCAN", "program": "dft", "known_error": "On alloys and other crystals with few anions or none in our tests, it missed measured formation enthalpies by 0.05 eV per atom and volumes by 1.5% on average. Its competing phases and elements may have used any of our builds. Put on one zero, their energies agreed within 0.13 meV per atom in nine of ten, but about one magnetic run in fifty ended in another state."}, "notes": ["A learned potential took the relaxation's first steps, and DFT finished it. No distortion of lower symmetry was looked for, except any that an order of spins or orbitals brings, so the crystal may be unstable against one.", "The values with spin–orbit coupling rest on a further run, with no atom moved. All the others leave it out.", "The hull is built from a list of measured and predicted phases of these elements, in the same method. Most of those were relaxed by a learned potential and then loosely by DFT, which in a few left the potential's cell as it was.", "In our tests the cohesive energies of 22 transition metals missed by 0.4 eV per atom on average, and a compound carries its elements' errors in proportion.", "The states at the Fermi level are averaged over about 0.1 eV.", "A label such as Hf1 counts that element's sites, in the structure's order.", "The formation energy is relative to hcp Sc (ferromagnetic in r²SCAN, unlike the real metal; the moments lower that metal by about 40 meV per Sc atom), hcp Hf and fcc Al.", "Our list of phases has no other structure of this formula, so none was compared."], "structure": {"cell": {"a": 5.35, "b": 9.416, "c": 5.341, "beta": 108.68}, "sites": [["Sc", "2a", 0, 0, 0], ["Hf", "4g", 0, 0.3397, 0], ["Hf", "4h", 0, 0.1705, 0.5], ["Al", "2d", 0, 0.5, 0.5]], "relaxed_in": "r²SCAN", "before_relaxation": {"source": "a calculated one from the Alexandria database", "space_group": "C2/m", "cell": {"a": 5.357, "b": 9.426, "c": 5.347, "beta": 108.56}, "sites": [["Sc", "2a", 0, 0, 0], ["Hf", "4g", 0, 0.3397, 0], ["Hf", "4h", 0, 0.1707, 0.5], ["Al", "2d", 0, 0.5, 0.5]]}}, "values": {"formation_energy_eV_per_atom": -0.083, "energy_above_hull_meV_per_atom": 98, "cohesive_energy_eV_per_atom": 5.59, "band_gap_eV": 0.0, "states_at_fermi_level_per_eV_per_atom": 0.72, "unenhanced_sommerfeld_coefficient_mJ_per_K2_per_mol_of_atoms": 1.71, "density_g_per_cm3": 10.24, "volume_Å3_per_atom": 21.24, "magnetic_order": "none", "formation_energy_with_spin_orbit_eV_per_atom": -0.086, "band_gap_with_spin_orbit_eV": 0.0, "states_at_fermi_level_with_spin_orbit_per_eV_per_atom": 0.73, "dimensions_of_bonding": 3, "is_polar": false, "nearest_neighbours_Å": {"Hf–Hf": 3.02, "Hf–Al": 3.07, "Sc–Hf": 3.07}, "neighbours": {"Sc": "10 Hf (4 at 3.07, 4 at 3.12 and 2 at 3.20 Å) and 2 Al at 3.12 Å [cuboctahedron]", "Hf1": "7 Hf at 3.02 to 3.16 Å, 2 Al at 3.07 Å and 3 Sc (2 at 3.07 and 1 at 3.20 Å) [cuboctahedron]", "Hf2": "7 Hf at 3.07 to 3.21 Å, 3 Al (1 at 3.10 and 2 at 3.12 Å) and 2 Sc at 3.12 Å [cuboctahedron]", "Al": "10 Hf (4 at 3.07, 2 at 3.10 and 4 at 3.12 Å) and 2 Sc at 3.12 Å [cuboctahedron]"}, "lowest_mixture_of_other_formulas": [{"formula": "ScHf15", "space_group": "P-6m2", "share_of_atoms": 0.537, "formation_energy_eV_per_atom": -0.004, "structure_is_by_analogy": true}, {"formula": "Hf4Al3", "space_group": "P6/mmm", "share_of_atoms": 0.285, "formation_energy_eV_per_atom": -0.446, "structure_is_from": "the Materials Project"}, {"formula": "Sc3Al", "space_group": "P6_3/mmc", "share_of_atoms": 0.177, "formation_energy_eV_per_atom": -0.295, "structure_is_from": "the Materials Project"}], "energy_above_that_mixture_meV_per_atom": 98}, "notes_on_the_results": {"notes": ["No lower state came from starting with parallel or opposed spins."]}, "run_times": {"relaxation_and_ground_state": ["The learned potential PET-MAD, first guess at the structure, which DFT may not use (6 atoms): 14 s on 4 vCPUs (AMD EPYC).", "r²SCAN single point, 9 runs (6 atoms): from 15 s (80 k-points, spin-polarised) to 45 s (9×9×9 k-mesh) on 4 vCPUs (Intel Xeon), summing to 4.0 min.", "r²SCAN single point, 4 runs (12 atoms, spin-polarised, light settings): from 15 s (144 k-points) to 25 s (147 k-points) on 16 vCPUs (Intel Xeon), summing to 74 s.", "r²SCAN relaxation (6 atoms, 288 k-points, 6 steps): 10 s on 16 vCPUs (Intel Xeon).", "r²SCAN single point with band energies (6 atoms, 360 k-points, bands at 476 k-points): 10 s on 16 vCPUs (AMD EPYC).", "r²SCAN single point with density of states (6 atoms, 180 k-points, 1,440-point k-mesh for the density of states): 11 s on 16 vCPUs (Intel Xeon).", "r²SCAN+SOC single point with density of states (6 atoms, 180 k-points, 1,440-point k-mesh for the density of states): 23 s on 16 vCPUs (AMD EPYC).", "Together these used 51 vCPU-minutes."]}}